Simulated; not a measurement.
{"formula": "Te", "space_group": "P3_121", "property": "Seebeck coefficient against doping and temperature", "of": {"carriers": "holes"}, "method": {"name": "Boltzmann equation at a constant relaxation time, on r²SCAN's bands with spin–orbit coupling and without rVV10", "program": "The DFT code and BoltzTraP2 26.3.1", "known_error": "In our tests on six undoped semimetals at 300 K, it had the wrong sign in four, and missed the measured coefficients by 9 to 177 μV/K. In our tests on 18 doped crystals with gaps under 1 eV in r²SCAN, it missed 76 measured coefficients by 24 μV/K in the median, and nine in ten by under 100."}, "notes": ["BoltzTraP2 interpolated the bands from 445 k-points that symmetry leaves distinct, and misses further points near the edges by about 3 meV.", "Each mass is that of one parabolic band with as many holes and the same conductivity or Seebeck coefficient. Those are of the holes alone, and count the undoped crystal's own among them.", "The values without an axis are for grains of all orientations side by side.", "While one sign of carrier conducts, the coefficient depends on how the relaxation time changes with energy, and not on its length. The second set of values has scattering in proportion to the density of states, which in doped crystals missed measurements by more, nearly always falling short, and sometimes had the wrong sign.", "Doping only moves the Fermi level in the static crystal's bands, which is crude at 10²¹ per cm³. Phonon drag and polarons are left out, and whether the crystal can be so doped or so heated isn't calculated.", "The remaining notes are on the crystal's structure and ground state.", "The ground state's two gaps alone don't show whether spin–orbit coupling has inverted the bands.", "With spin–orbit coupling a gap in r²SCAN+rVV10 is usually too narrow, unless the bands are inverted, so it needn't be nearer the real one than the gap without."], "caution": "Some of these results are doubtful; see the notes after them.", "values": {"net_doping_per_cm3": [1e+18, 1e+19, 1e+20, 1e+21], "seebeck_coefficient_microvolt_per_K": {"300 K": [288, 168, 108, 49], "600 K": [71, 292, 202, 85], "900 K": [73, 168, 256, 113]}, "seebeck_coefficient_with_scattering_by_density_of_states_microvolt_per_K": {"300 K": [175, 54, 31, 36], "600 K": [-73, 78, 62, 49], "900 K": [-37, -6, 84, 60]}, "seebeck_coefficient_by_axis_microvolt_per_K": {"a": {"300 K": [268, 147, 96, 47], "600 K": [36, 256, 181, 83], "900 K": [13, 111, 235, 112]}, "c": {"300 K": [333, 202, 119, 51], "600 K": [116, 332, 218, 86], "900 K": [133, 222, 272, 114]}}, "conductivity_over_relaxation_time_1e18_per_ohm_m_s": {"300 K": [0.16, 1.3, 12, 120], "600 K": [0.62, 1.4, 12, 120], "900 K": [2.8, 3.1, 12, 110]}, "conductivity_over_relaxation_time_by_axis_1e18_per_ohm_m_s": {"a": {"300 K": [0.17, 1.2, 8.7, 70], "600 K": [0.52, 1.1, 8.3, 67], "900 K": [2.1, 2.3, 7.9, 65]}, "c": {"300 K": [0.15, 1.6, 19, 230], "600 K": [0.82, 2.0, 20, 220], "900 K": [4.2, 4.8, 21, 210]}}, "undoped_seebeck_coefficient_microvolt_per_K": {"300 K": -92, "600 K": -3, "900 K": 60}, "undoped_seebeck_coefficient_with_scattering_by_density_of_states_microvolt_per_K": {"300 K": -165, "600 K": -97, "900 K": -40}, "undoped_seebeck_coefficient_by_axis_microvolt_per_K": {"a": {"300 K": -71, "600 K": -33, "900 K": 1}, "c": {"300 K": -131, "600 K": 36, "900 K": 121}}, "undoped_conductivity_over_relaxation_time_1e18_per_ohm_m_s": {"300 K": 0.046, "600 K": 0.62, "900 K": 2.8}, "undoped_conductivity_over_relaxation_time_by_axis_1e18_per_ohm_m_s": {"a": {"300 K": 0.045, "600 K": 0.53, "900 K": 2.1}, "c": {"300 K": 0.048, "600 K": 0.8, "900 K": 4.1}}, "undoped_carriers_of_each_sign_per_cm3": {"300 K": 1e+17, "600 K": 2.1e+18, "900 K": 1.3e+19}, "fermi_level_below_the_valence_band_top_eV": {"300 K": [-0.02, 0.06, 0.19, 0.41], "600 K": [-0.07, 0.0, 0.16, 0.4], "900 K": [-0.07, -0.05, 0.1, 0.38]}, "conductivity_mass_in_electron_masses": {"300 K": [0.18, 0.21, 0.23, 0.23], "600 K": [0.22, 0.22, 0.23, 0.24], "900 K": [0.23, 0.23, 0.24, 0.25]}, "seebeck_mass_in_electron_masses": {"300 K": [0.23, 0.34, 0.85, 1.7], "600 K": [0.62, 0.68, 1.1, 1.5], "900 K": [1.0, 1.1, 1.2, 1.4]}, "highest_power_factor_over_relaxation_time_1e10_W_per_m_K2_s": {"300 K": 37, "600 K": 95, "900 K": 150}, "doping_at_that_power_factor_per_cm3": {"300 K": 7e+20, "600 K": 6e+20, "900 K": 7e+20}, "seebeck_coefficient_at_that_power_factor_microvolt_per_K": {"300 K": 67, "600 K": 112, "900 K": 139}, "with_a_coefficient_of_at_least_100_microvolt_per_K": {"highest_power_factor_over_relaxation_time_1e10_W_per_m_K2_s": {"300 K": 16}, "doping_at_that_power_factor_per_cm3": {"300 K": 1e+20}, "seebeck_coefficient_at_that_power_factor_microvolt_per_K": {"300 K": 101}}, "gap_of_these_bands_eV": 0.14}, "structure": {"cell": {"a": 4.466, "c": 5.949}, "sites": [["Te", "3a", 0.2649, 0, "1/3"]], "relaxed_in": "r²SCAN+rVV10", "starting_structure": "a measured one from the Crystallography Open Database"}, "ground_state": {"method": "r²SCAN+rVV10", "program": "dft", "energy_above_hull_meV_per_atom": 0, "magnetic_order": "none"}, "notes_on_the_results": {"notes": ["The undoped crystal's own electrons and holes change the coefficient by 10 μV/K or more up to 10¹⁸ per cm³ at 300 K, up to 10¹⁹ at 600 K and up to 10²⁰ at 900 K, and the second set's often at heavier doping and lower temperature too. Those values hang on the gap, and on giving electrons and holes the same relaxation time. r²SCAN usually makes a gap too narrow. HSE06 gives these bands a gap of 0.37 eV.", "The bands have a gap of 0.14 eV, against a gap of 0.32 eV without spin–orbit coupling. A narrow gap or an overlap can change much with the method, and these results with it.", "Within 0.3 eV of their top, the valence bands have maxima at H (2 valleys, with one spin) and at H (2 valleys, with one spin, 0.13 eV lower). Valleys with a barrier of under 15 meV between them count as one. Where the coupling parts the spins, a valley that is named for a point may lie beside it.", "The undoped values hang on the gap, and the coefficient above all on the assumption that electrons and holes have the same relaxation time. At 900 K the two sets disagree even in its sign, so the bands alone don't settle it.", "The highest power factor is sought among the dopings of 10¹⁷ to 10²¹ per cm³ that give the coefficient the carriers' own sign, and leave the Fermi level within 0.5 eV of the gap. At 300 K its coefficient is under 100 μV/K in size, so the carriers' own conduction of heat would leave a poor thermoelectric.", "The remaining notes are on the crystal's structure and ground state.", "Learned potentials relaxed some other structures of this formula and put them higher, and DFT didn't calculate them, so one may still be lower.", "In r²SCAN+rVV10, a gap as narrow as this crystal's is often half the real one, or less."]}, "run_times": {"this_property": ["r²SCAN single point, 2 runs (3 atoms): 3 s (100 k-points) and 6 s (525 k-points) on 4 vCPUs.", "r²SCAN single point with band energies, 4 runs (3 atoms, 288 k-points): from 4 s (bands at 10 k-points) to 26 s (bands at 132 k-points) on 4 vCPUs, summing to 48 s.", "r²SCAN+SOC single point with band energies, 2 runs (3 atoms, 240 k-points): 24 s (bands at 19 k-points) and 61 s (bands at 60 k-points) on 4 vCPUs.", "r²SCAN+SOC single point with band energies, 2 runs (3 atoms, 240 k-points): 23 s (bands at 198 k-points) and 37 s (bands at 200 k-points) on 16 vCPUs.", "BoltzTraP2, band interpolation and Boltzmann transport (3 atoms, 10 bands, 445 irreducible k-points): 60 s on 4 vCPUs (Intel Xeon).", "BoltzTraP2, band interpolation and search for valleys (3 atoms, 10 bands, 445 irreducible k-points): 53 s on 4 vCPUs (AMD EPYC).", "Together these used 33 vCPU-minutes."]}}